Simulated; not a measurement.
{"step": "CH2CCHCH* + O* → CH2CCHC* + OH*", "face": "Rh(111)", "about": "Part of a network of reactions for the thermal atomic layer deposition of Rh on itself. The slab was cut from the crystal at rev-vdW-DF2's lattice (a = 3.811 Å), and is 6.6 Å thick, with its lowest 50% of atoms held. In rev-vdW-DF2's tests of this slab with Cl, CO and an adatom, a finer k-mesh than the energies' moved an energy of adsorption by up to 0.01 eV (0.6%), a wider cell (where the site was the same) by 0.04 eV (2.1%), and more held layers by 0.06 eV (3.0%), where the percentages are of those energies' mean size. The clean slab has no moment in rev-vdW-DF2, but r²SCAN+rVV10 has a magnetic state that is 3 meV an atom lower, which isn't used.", "method": "Plane-wave PAW DFT in our DFT code. rev-vdW-DF2 made the structures and vibrations, from starts that learned potentials proposed, and r²SCAN+rVV10, optB88-vdW and RPBE are single points on those structures. optB88-vdW is close kin to rev-vdW-DF2, so their agreement shows little, and RPBE has no dispersion, so it binds large fragments too weakly. A star marks what is adsorbed. Each fragment is alone in its cell on a clean face, where a film that grows is crowded and rough. Energies are electronic, with no zero-point energy unless they say so. The slab is Rh64, with its lowest 32 atoms held, in a cell of 1.01 nm² by 22.5 Å, with a dipole correction. Its k-mesh is 2×2 shifted for structures and 3×3 shifted for energies, which are extrapolated from a Gaussian smearing of 0.2 eV. Each energy had a search for lower electronic states. rev-vdW-DF2's also tested for a magnet, and the other methods have spin only where it found one. Wavenumbers are with the slab held still, so by the reduced mass the stretch of a bond to one of its atoms is too low, by up to about half where that atom is much the lighter. Reactants and products are each at their lowest found, and apart, from runs that aren't among those timed here. Atoms count as bonded within 1.22 times the sum of their covalent radii plus 0.1 Å, and hollows of different stacking aren't told apart.", "search": "The learned potential PET-MAD began 18 scans and 40 guesses with the bonds half made, and refined the lowest, which it also tried at 24 other places. Another learned potential climbed from 32 copies of the lowest tops. DFT tried 3 of the lowest paths, and a lower one may exist. Moves between sites and conformers are taken to be faster than the step. One calculator jumped between all these structures, which is the likely cause of any warning on its trajectory's energy.", "known_errors": ["Against 15 barriers of small molecules on Ru, Rh, Ir and NiAl, derived from measurements (three are those of functionals that match molecular beams, one of them RPBE), the mean absolute error was 0.41 eV (46% of the mean size) in rev-vdW-DF2, 0.50 (55%) in r²SCAN+rVV10, 0.35 (39%) in optB88-vdW and 0.16 (18%) in RPBE. On average rev-vdW-DF2 put the 7 from the gas 0.56 eV (77%) too low, the 5 splittings on the surface 0.29 eV (31%) too low and the 3 recombinations 0.28 eV (22%) too high. In rev-vdW-DF2, 29 differences between them of over 0.2 eV (0.87 on average) were 58% off, and 86% had the right sign. So rev-vdW-DF2 missed our pass mark (0.2 eV and 25%, with differences under 50% off and 85% right in sign). RPBE met it. Trends between faces are barely tested. No measured case had a halogen, a precursor or a large ligand, or was on Mo or a silicide.", "A random 162 steps were searched again on PET-MAD alone, about three times as hard and from another seed. In rev-vdW-DF2 its top was over 0.1 eV lower (about 14% of a typical barrier) in 24, and that much higher in 11. Only 10 of the lower ones were converged saddles that lead to the products, and those were at most 0.5 eV lower.", "As a test of the program alone, VASP made r²SCAN+rVV10 single points on the same structures for 1099 steps of smaller fragments without spin. Its barriers differed from our DFT code's by a mean 0.004 eV (0.6% of their mean size), and by at most 0.03."], "outcome": "The top is a saddle that was converged on DFT's forces, with a negative curvature along its mode. DFT relaxations from its two sides gave the structures before and after it. Those could stop at 0.05 eV/Å, so either may be a shelf and no true minimum.", "top_above_the_reactants_eV": {"rev-vdW-DF2": 1.33, "r²SCAN+rVV10": 1.41, "optB88-vdW": 1.39, "RPBE": 1.37, "range": "0.08 eV, 6% of their mean size (0.08 eV without RPBE)"}, "reaction_energy_eV": {"rev-vdW-DF2": 0.25, "r²SCAN+rVV10": 0.2, "optB88-vdW": 0.29, "RPBE": 0.31, "range": "0.11 eV, 42% of their mean size (0.09 eV without RPBE)", "signs": "agree"}, "rates": {"about": "By transition-state theory, at kT/h over the highest in free energy of the top and the two sides, with no tunnelling, diffusion or count of equivalent paths. Where two fragments meet, a constant is per site, and is to be multiplied by both coverages. The adsorbate's atoms vibrate harmonically on a rigid slab, with imaginary modes and those under 50 cm⁻¹ raised to that, which understates the entropy of what is loosely bound.", "°C": [200, 300, 400], "forward": {"rev-vdW-DF2_zero_point_change_to_the_top_eV": -0.15, "rev-vdW-DF2_prefactor_over_the_top_at_300_°C_per_s": "8.4e+12", "log10_rate_constant_per_s": {"rev-vdW-DF2": [0.3, 2.6, 4.2], "r²SCAN+rVV10": [-0.6, 1.9, 3.6], "optB88-vdW": [-0.3, 2.1, 3.7], "RPBE": [-0.1, 2.2, 3.9], "range": [0.9, 0.7, 0.6], "range_without_RPBE": [0.9, 0.7, 0.6]}}, "backward": {"rev-vdW-DF2_zero_point_change_to_the_top_eV": -0.14, "rev-vdW-DF2_prefactor_over_the_top_at_300_°C_per_s": "5.6e+12", "log10_rate_constant_per_s": {"rev-vdW-DF2": [2.7, 4.5, 5.7], "r²SCAN+rVV10": [1.4, 3.4, 4.8], "optB88-vdW": [2.6, 4.4, 5.6], "RPBE": [2.9, 4.7, 5.9], "range": [1.5, 1.3, 1.1], "range_without_RPBE": [1.3, 1.1, 0.9]}}}, "in_rev-vdW-DF2": {"apart": {"CH2CCHCH*": "C to 3 Rh (×2); C to 1 Rh (×2)", "O*": "O to 3 Rh", "CH2CCHC*": "C to 3 Rh; C to 1 Rh (×2); C to 2 Rh", "OH*": "O to 3 Rh"}, "along_the_path": {"before": {"eV_against_the_top_on_the_structures_mesh": -1.3, "parting_C1–H2_Å": 1.1, "forming_H2–O9_Å": 2.39, "bonded": "C to 2 Rh; C to 1 Rh (×2); C to 3 Rh; O to 3 Rh"}, "top": {"eV_against_the_top_on_the_structures_mesh": 0.0, "parting_C1–H2_Å": 1.45, "forming_H2–O9_Å": 1.25, "bonded": "C to 3 Rh (×2); C to 1 Rh (×2); O to 3 Rh"}, "after": {"eV_against_the_top_on_the_structures_mesh": -0.82, "parting_C1–H2_Å": 3.25, "forming_H2–O9_Å": 0.97, "bonded": "C to 3 Rh (×2); C to 1 Rh (×2); O to 3 Rh"}}, "at_the_top": {"bonds_to_the_slab_Å": {"C1–Rh(s)": [1.95, 2.21, 2.24], "C3–Rh(s)": [2.16], "C5–Rh(s)": [2.03, 2.28, 2.48], "C6–Rh(s)": [2.13], "O9–Rh(s)": [2.02, 2.14, 2.29]}, "own_bonds_Å": {"C1–C3": 1.43, "C3–H4": 1.1, "C3–C5": 1.45, "C5–C6": 1.45, "C6–H7": 1.1, "C6–H8": 1.1, "H2–O9": 1.25}, "bader_charge_e": -1.06, "bader_charges_e": {"C1": -0.42, "H2": 0.42, "C3": -0.07, "H4": 0.06, "C5": -0.18, "C6": -0.1, "H7": 0.05, "H8": 0.03, "O9": -0.86}, "work_function_eV": {"clean": 5.43, "with_it": 5.01}, "d_band_centre_of_the_bonded_atoms_when_clean_eV": -1.77, "largest_move_of_a_slab_atom_Å": 0.12, "wavenumbers_cm-1": "1683i 163 201 257 275 326 340 386 433 444 473 533 576 646 840 918 920 942 1064 1135 1193 1265 1328 1396 2944 2995 3023", "structure_Å": "C1 0.00 0.00 1.46; H2 0.70 -1.20 1.87; C3 -1.00 0.80 2.11; H4 -1.60 0.40 2.94; C5 -1.21 2.16 1.68; C6 -2.34 2.95 2.14; H7 -2.13 3.99 2.44; H8 -3.07 2.46 2.79; O9 1.24 -2.26 1.51; Rh(s) -0.27 -1.71 0.09; Rh(s) -1.63 0.62 0.06; Rh(s) 1.19 0.64 0.06; Rh(s) -2.95 2.99 0.11; Rh(s) -0.20 2.96 0.12; Rh(s) 1.13 -4.03 0.05; Rh(s) 2.53 -1.70 0.06"}}, "run_times": ["a search for a fragment's poses with the learned potential PET-MAD (72 atoms): 357 s on 16 vCPUs (Intel Xeon).", "a search for a step's saddles with the learned potential PET-MAD (73 atoms): 1,134 s on 16 vCPUs (Intel Xeon).", "rev-vdW-DF2 search for a saddle and its ends in our DFT code, with the learned potential PET-MAD choosing the steps (73 atoms): 595 s on 16 vCPUs (Intel Xeon).", "rev-vdW-DF2 relaxation of a slab in our DFT code (64 atoms): 27 s on 16 vCPUs (AMD EPYC).", "rev-vdW-DF2 single point on a slab in our DFT code, with a search for lower electronic states, 3 runs (64 to 73 atoms): 21 to 282 s each on 16 vCPUs (AMD EPYC).", "r²SCAN+rVV10 single point on a slab in our DFT code, with a search for lower electronic states, 2 runs (64 to 73 atoms): 103 to 289 s each on 16 vCPUs (AMD EPYC, Intel Xeon).", "optB88-vdW single point on a slab in our DFT code, with a search for lower electronic states, 2 runs (64 to 73 atoms): 43 to 55 s each on 16 vCPUs (AMD EPYC).", "RPBE single point on a slab in our DFT code, with a search for lower electronic states, 2 runs (64 to 73 atoms): 26 to 64 s each on 16 vCPUs (AMD EPYC).", "searches for saddles and their ends with a learned potential, and not DFT (73 atoms): 8 s on one shared H100.", "rev-vdW-DF2 force constants of an adsorbate by finite differences in our DFT code, 2 runs (73 atoms): 366 to 573 s each on 16 vCPUs (AMD EPYC, Intel Xeon)."]}